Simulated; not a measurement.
{"formula": "CrNi3P4", "space_group": "Pm", "property": "electric field gradients and quadrupole couplings", "method": {"name": "r²SCAN", "program": "our DFT code", "known_error": "In our tests on 74 crystals, none a known magnet or with a U, 83 quadrupole couplings lay typically 10% from the measured ones, but small ones can be far off, and in four salts with nearly degenerate d orbitals Fe's Mössbauer splittings were mostly 1.6 to 3 times too large."}, "notes": ["The gradients are for atoms at rest. Vzz is the tensor's principal value of largest size. A coupling is the size of eQVzz/h, for the isotope's tabulated quadrupole moment Q (Stone, IAEA, INDC(NDS)-0833, 2021). A site's number counts its element's sites in the structure's order.", "The gradients are those of the magnetic state, whose order, uneven filling of the orbitals or slight distortion can give a site a gradient or an asymmetry that the structure's symmetry forbids. Where it makes a site's atoms differ, the largest is given. An NQR line leaves out the hyperfine field of that order, which would split it.", "The remaining notes are on the crystal's structure and ground state.", "r²SCAN puts the magnetic metals Cr, Fe and Co too low in energy beside many of their compounds, so one that has been made can seem unstable, most of all where that element is among its competing phases.", "r²SCAN can give a metal moments that are too large, or that the real one lacks, and can choose the wrong order."], "caution": "Some of these results are doubtful; see the notes after them.", "structure": {"cell": {"a": 5.123, "b": 3.287, "c": 5.783, "beta": 90.04}, "sites": [["Cr", "1a", 0, 0, 0], ["Ni", "1a", 0.496, 0, 0.9003], ["Ni", "1b", 0.0066, 0.5, 0.3991], ["Ni", "1b", 0.5082, 0.5, 0.483], ["P", "1a", 0.3058, 0, 0.2739], ["P", "1a", 0.8087, 0, 0.6203], ["P", "1b", 0.2054, 0.5, 0.7699], ["P", "1b", 0.6977, 0.5, 0.1178]], "relaxed_in": "r²SCAN", "starting_structure": "a calculated one, made by putting other elements into a structure from the Materials Project or the Crystallography Open Database and relaxing it with the learned potential PET-OMat"}, "values": {"sites": {"Cr": {"Vzz_1e21_V_per_m2": 2.5, "asymmetry": 0.98, "isotope": "53Cr", "quadrupole_coupling_size_MHz": 9.08, "highest_NQR_line_MHz": 5.22}, "Ni1": {"Vzz_1e21_V_per_m2": -1.16, "asymmetry": 0.94, "isotope": "61Ni", "quadrupole_coupling_size_MHz": 4.56, "highest_NQR_line_MHz": 2.59}, "Ni2": {"Vzz_1e21_V_per_m2": -1.12, "asymmetry": 0.1, "isotope": "61Ni", "quadrupole_coupling_size_MHz": 4.4, "highest_NQR_line_MHz": 2.21}, "Ni3": {"Vzz_1e21_V_per_m2": -1.69, "asymmetry": 0.41, "isotope": "61Ni", "quadrupole_coupling_size_MHz": 6.62, "highest_NQR_line_MHz": 3.4}, "P1": {"Vzz_1e21_V_per_m2": -7.35, "asymmetry": 0.73}, "P2": {"Vzz_1e21_V_per_m2": -3.68, "asymmetry": 0.4}, "P3": {"Vzz_1e21_V_per_m2": 6.19, "asymmetry": 0.6}, "P4": {"Vzz_1e21_V_per_m2": 1.61, "asymmetry": 0.67}}}, "ground_state": {"method": "r²SCAN", "program": "our DFT code", "energy_above_hull_meV_per_atom": 68, "magnetic_order": "antiferromagnetic"}, "notes_on_the_results": {"notes": ["By Löwdin's projections, Cr's d orbitals hold 5.37 electrons, and dxy + dx²−y² − (dxz + dyz)/2 − dz² is +0.05, with z along the axis of Vzz. These counts move charge from anions to cations, so they compare only between sites with like neighbours, and to about 0.03 electron. A positive imbalance makes Vzz more positive, but uneven p orbitals, which aren't counted, often outweigh it.", "The gradient at Ni1, Ni2 and Ni3 is less sure than the known error says. In our repeats of gradients over 0.3 × 10²¹ V/m² that passed our other checks, our DFT code's and VASP's sizes differed by over a quarter at 17 of 48 sites of Ni and 12 of 44 of Ir, against 4% of all others.", "At Ni1, Ni2, Ni3, P1, P2, P3 and P4, a coarser mesh of k-points may change the gradient by up to a quarter, or by 0.04 × 10²¹ V/m² where it is small.", "Where the asymmetry is near 1, Vzz's sign and axis say little."]}, "run_times": {"this_property": ["Our DFT code, r²SCAN single point with electric field gradients, 2 runs (16 atoms, spin-polarised): 85 s (448 k-points) and 2.5 min (1,008 k-points) on 16 vCPUs (AMD EPYC).", "Our DFT code, r²SCAN single point (16 atoms, 448 k-points, spin-polarised): 1.7 min on 16 vCPUs (AMD EPYC).", "Together these used 90 vCPU-minutes."]}}